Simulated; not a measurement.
{"series": "on α-cristobalite SiO₂(101) with 4.9 single silanols per nm²: first GaL₃ binds at O–H and loses L as HL; and in this step an H atom takes the grafted group's L, as HL", "what_changes": "the ligand L", "about": "These values are gathered from the members' own records, and the series may have further members that aren't given here. A pair of members is compared in the methods that have both. The methods disagree on it if two put it in opposite orders, each by more than any stated margin, and it's otherwise too close to tell if one is within that margin. Signs are counted likewise. A percentage is null where the mean size is within the margin. Agreement between methods doesn't show that they're right.", "quantities": [{"quantity": "the adsorption energy, in eV", "methods_and_checks": [{"for": ["Et"], "about": "Plane-wave PAW DFT on slabs in VASP 6.6.1, with no zero-point terms. A learned potential proposed the structures, r²SCAN+rVV10 converged them, and any other method is a single point on those. This sort of step hasn't been checked against measurements. Where 17 of our saddles' energies from the gas were set against experiments, mostly for small molecules on silicon and metals, r²SCAN+rVV10 was off by 0.38 eV on average (70% of their mean size), and too low in 16. On the same structures the error was 0.30 eV (55%) in rev-vdW-DF2, 0.28 eV (51%) in RPBE. These checks, and any counts of repeated searches, are from calculations in our DFT code, another code. On our DFT code's structures for 81 cases, VASP's barriers and energies differed from that code's by a mean 0.016 eV in r²SCAN+rVV10 (1.4% of their mean size), by 0.009 eV or less in HSE06-D3(BJ) and RPBE (under 1%), and by 0.031 eV in rev-vdW-DF2 (3%). In the 38 quickest of 64 cases that were repeated whole, r²SCAN+rVV10's values differed by a median 0.013 eV (1%). But three of those searches ended with another path or site, and had values up to fourfold, or 1.5 eV, apart. RPBE has no dispersion term, so can put a state that dispersion binds, as it does a large adsorbed molecule, far too high. The methods' agreement is therefore also counted without it. A value “on a cluster” is a hybrid's on the slab, corrected to the named method on a cluster that is cut from it, and so isn't independent of that hybrid's."}, {"for": ["Me"], "about": "Plane-wave PAW DFT on slabs in VASP 6.6.1, with no zero-point terms. A learned potential proposed the structures, r²SCAN+rVV10 converged them, and any other method is a single point on those. This sort of step hasn't been checked against measurements. Where 17 of our saddles' energies from the gas were set against experiments, mostly for small molecules on silicon and metals, r²SCAN+rVV10 was off by 0.38 eV on average (70% of their mean size), and too low in 16. On the same structures the error was 0.30 eV (55%) in rev-vdW-DF2, 0.28 eV (51%) in RPBE. These checks, and any counts of repeated searches, are from calculations in our DFT code, another code. On our DFT code's structures for 81 cases, VASP's barriers and energies differed from that code's by a mean 0.016 eV in r²SCAN+rVV10 (1.4% of their mean size), by 0.009 eV or less in HSE06-D3(BJ) and RPBE (under 1%), and by 0.031 eV in rev-vdW-DF2 (3%). In the 38 quickest of 64 cases that were repeated whole, r²SCAN+rVV10's values differed by a median 0.013 eV (1%). But three of those searches ended with another path or site, and had values up to fourfold, or 1.5 eV, apart. RPBE has no dispersion term, so can put a state that dispersion binds, as it does a large adsorbed molecule, far too high. The methods' agreement is therefore also counted without it."}], "members": [{"member": "Et", "note": "Its own record lists a doubt. Its path starts with one bond already parted, for which no saddle was located. In its adsorbed state the surface is already a radical, so the gas has begun to react.", "r²SCAN+rVV10": -0.8, "HSE06-D3(BJ)": -0.65, "rev-vdW-DF2": -0.82, "RPBE": -0.75, "ωB97M-V on a cluster": -0.58}, {"member": "Me", "note": "Its own record lists a doubt. In its adsorbed state the surface is already a radical, so the gas has begun to react.", "r²SCAN+rVV10": -0.4, "HSE06-D3(BJ)": -0.27, "rev-vdW-DF2": -0.44, "RPBE": -0.4}], "agreement": {"margin": 0.03, "all methods but RPBE and ωB97M-V on a cluster": {"on_each_member's_sign": {"agree": 2, "disagree": 0}, "on_each_pair's_order": {"agree": 1, "disagree": 0}}, "all methods": {"on_each_member's_sign": {"agree": 2, "disagree": 0}, "on_each_pair's_order": {"agree": 1, "disagree": 0}}, "HSE06-D3(BJ) against r²SCAN+rVV10": {"on_each_member's_sign": {"agree": 2, "disagree": 0}, "on_each_pair's_order": {"agree": 1, "disagree": 0}, "mean_difference": 0.14, "mean_absolute_difference_as_percent_of_the_mean_size": 23.3, "mean_absolute_difference_in_changes_between_members_as_percent_of_their_mean_size": 5.0}, "rev-vdW-DF2 against r²SCAN+rVV10": {"on_each_member's_sign": {"agree": 2, "disagree": 0}, "on_each_pair's_order": {"agree": 1, "disagree": 0}, "mean_difference": -0.03, "mean_absolute_difference_as_percent_of_the_mean_size": 5.0, "mean_absolute_difference_in_changes_between_members_as_percent_of_their_mean_size": 5.0}, "RPBE against r²SCAN+rVV10": {"on_each_member's_sign": {"agree": 2, "disagree": 0}, "on_each_pair's_order": {"agree": 1, "disagree": 0}, "mean_difference": 0.025, "mean_absolute_difference_as_percent_of_the_mean_size": 4.2, "mean_absolute_difference_in_changes_between_members_as_percent_of_their_mean_size": 12.5}}}, {"quantity": "the reaction energy, in eV", "methods_and_checks": [{"for": ["Et"], "about": "Plane-wave PAW DFT on slabs in VASP 6.6.1, with no zero-point terms. A learned potential proposed the structures, r²SCAN+rVV10 converged them, and any other method is a single point on those. This sort of step hasn't been checked against measurements. Where 17 of our saddles' energies from the gas were set against experiments, mostly for small molecules on silicon and metals, r²SCAN+rVV10 was off by 0.38 eV on average (70% of their mean size), and too low in 16. On the same structures the error was 0.30 eV (55%) in rev-vdW-DF2, 0.28 eV (51%) in RPBE. These checks, and any counts of repeated searches, are from calculations in our DFT code, another code. On our DFT code's structures for 81 cases, VASP's barriers and energies differed from that code's by a mean 0.016 eV in r²SCAN+rVV10 (1.4% of their mean size), by 0.009 eV or less in HSE06-D3(BJ) and RPBE (under 1%), and by 0.031 eV in rev-vdW-DF2 (3%). In the 38 quickest of 64 cases that were repeated whole, r²SCAN+rVV10's values differed by a median 0.013 eV (1%). But three of those searches ended with another path or site, and had values up to fourfold, or 1.5 eV, apart. RPBE has no dispersion term, so can put a state that dispersion binds, as it does a large adsorbed molecule, far too high. The methods' agreement is therefore also counted without it. A value “on a cluster” is a hybrid's on the slab, corrected to the named method on a cluster that is cut from it, and so isn't independent of that hybrid's."}, {"for": ["Me"], "about": "Plane-wave PAW DFT on slabs in VASP 6.6.1, with no zero-point terms. A learned potential proposed the structures, r²SCAN+rVV10 converged them, and any other method is a single point on those. This sort of step hasn't been checked against measurements. Where 17 of our saddles' energies from the gas were set against experiments, mostly for small molecules on silicon and metals, r²SCAN+rVV10 was off by 0.38 eV on average (70% of their mean size), and too low in 16. On the same structures the error was 0.30 eV (55%) in rev-vdW-DF2, 0.28 eV (51%) in RPBE. These checks, and any counts of repeated searches, are from calculations in our DFT code, another code. On our DFT code's structures for 81 cases, VASP's barriers and energies differed from that code's by a mean 0.016 eV in r²SCAN+rVV10 (1.4% of their mean size), by 0.009 eV or less in HSE06-D3(BJ) and RPBE (under 1%), and by 0.031 eV in rev-vdW-DF2 (3%). In the 38 quickest of 64 cases that were repeated whole, r²SCAN+rVV10's values differed by a median 0.013 eV (1%). But three of those searches ended with another path or site, and had values up to fourfold, or 1.5 eV, apart. RPBE has no dispersion term, so can put a state that dispersion binds, as it does a large adsorbed molecule, far too high. The methods' agreement is therefore also counted without it."}], "members": [{"member": "Et", "note": "Its own record lists a doubt.", "r²SCAN+rVV10": -1.3, "HSE06-D3(BJ)": -1.26, "rev-vdW-DF2": -1.42, "RPBE": -1.99, "ωB97M-V on a cluster": -1.25}, {"member": "Me", "note": "Its own record lists a doubt.", "r²SCAN+rVV10": -1.34, "HSE06-D3(BJ)": -1.26, "rev-vdW-DF2": -1.49, "RPBE": -1.72}], "agreement": {"margin": 0.03, "all methods but RPBE and ωB97M-V on a cluster": {"on_each_member's_sign": {"agree": 2, "disagree": 0}, "on_each_pair's_order": {"agree": 0, "disagree": 0, "too_close_to_tell": 1}}, "all methods": {"on_each_member's_sign": {"agree": 2, "disagree": 0}, "on_each_pair's_order": {"agree": 0, "disagree": 1}}, "HSE06-D3(BJ) against r²SCAN+rVV10": {"on_each_member's_sign": {"agree": 2, "disagree": 0}, "on_each_pair's_order": {"agree": 0, "disagree": 0, "too_close_to_tell": 1}, "mean_difference": 0.06, "mean_absolute_difference_as_percent_of_the_mean_size": 4.5, "mean_absolute_difference_in_changes_between_members_as_percent_of_their_mean_size": 100.0}, "rev-vdW-DF2 against r²SCAN+rVV10": {"on_each_member's_sign": {"agree": 2, "disagree": 0}, "on_each_pair's_order": {"agree": 1, "disagree": 0}, "mean_difference": -0.135, "mean_absolute_difference_as_percent_of_the_mean_size": 10.2, "mean_absolute_difference_in_changes_between_members_as_percent_of_their_mean_size": 75.0}, "RPBE against r²SCAN+rVV10": {"on_each_member's_sign": {"agree": 2, "disagree": 0}, "on_each_pair's_order": {"agree": 0, "disagree": 1}, "mean_difference": -0.535, "mean_absolute_difference_as_percent_of_the_mean_size": 40.5, "mean_absolute_difference_in_changes_between_members_as_percent_of_their_mean_size": 775.0}}}]}